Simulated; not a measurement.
{"material": "Ir(001) on B-ended YB₂(0001) (aluminium diboride structure)", "family": "metal films on ceramics with which they would react", "design": {"metal": "Ir(001)", "substrate": "YB2(0001):B"}, "interface": "Ir(001) on B-ended YB₂(0001) (aluminium diboride structure)", "metal_structure": "fcc", "model": "A clean film on a clean face, at 0 K. It is strained to a common cell with at least six of its atoms to a layer, and never to a smaller one or a multiple of that, even where the two lattices match, so it usually meets the face at many different sites. The work of adhesion is the work to part them, or twice the metal's surface energy if that is less. The contact angle follows from it by the Young–Dupré equation.", "method": "r²SCAN+rVV10 with PAW at 450 eV, in the DFT code. The learned potential PET-MAD searched for the face's reconstruction and the film's placing, and DFT relaxed the lowest that it found, with the ceramic's lower half held and the film's outer layers rigid. There is no dipole correction. Each material's crystal and surface energy, and an insulator's band edges, were calculated once beforehand, and aren't among this design's timed runs.", "check_against_measurements": {"summary": "This method failed its check. On 45 pairs that would react, changes in the work of adhesion were 1.3 J/m² from those of liquid drops, mostly read at second hand, where 0.45 was allowed and predicting none gives 0.94. Under half of the large changes had the right sign. The drops' works were divided by 0.78, for temperature. A real drop lies on the products of its reaction, while this film lies on the unreacted crystal. The angle was not scored, and the height and any barrier are unchecked.", "properties": {}}, "known_limit": "The work to part is the strained film's, while the metal's surface energy is the unstrained one. The contact angle, the cap on the work of adhesion and any interface energy therefore mix the two, and may be biased where the strain changes the film's area by over 5%, as it does in this cell. The size of that bias wasn't calculated.", "warnings": ["This face's ending names its highest atoms, or an ionic crystal's highest cation, which needn't make up its whole outer plane."], "work_of_adhesion_J_per_m2": 6.6, "work_to_part_J_per_m2": 6.6, "work_to_part_before_sides_relax_J_per_m2": 7.68, "work_to_part_by_PET_MAD_J_per_m2": 5.63, "given_back_as_sides_relax_J_per_m2": {"film": 0.66, "ceramic": 0.42}, "contact_angle_degrees": 31, "metal_surface_energy_J_per_m2": 3.55, "ceramic_surface_energy_mean_of_both_faces_J_per_m2": 3.16, "first_layer_above_highest_ceramic_atom_angstrom": 1.46, "first_layer_to_nearest_ceramic_atom": {"Ir–B": {"least_angstrom": 2.08, "mean_angstrom": 2.17, "film_atoms": 6, "film_atoms_near_the_least": 6, "near_means_within_angstrom": 0.35}, "Ir–Y": {"least_angstrom": 3.37, "mean_angstrom": 3.57, "film_atoms": 6, "film_atoms_near_the_least": 4, "near_means_within_angstrom": 0.35}}, "in_the_top_angstrom_of_a_cell_of_the_bare_face": "2 B", "area_angstrom2": 47.0, "film_principal_strains": [0.0523, 0.0126], "angle_as_laid_between_film_shortest_in_plane_bond_and_face_shortest_repeat_degrees": 0.0, "k_mesh": [5, 3, 1], "crystals": ["YB₂ is indexed in P6/mmm, with a = 3.294 Å, c = 3.857 Å, as DFT relaxed it. It started from the Crystallography Open Database's entry 1510853, which PET-MAD relaxed first."], "structure_relaxed_by_PET_MAD": {"cell_angstrom": [[4.942, -2.853, 0.0], [1.647, 8.559, 0.0], [0.0, 0.0, 27.979]], "elements": ["B", "B", "B", "B", "B", "B", "B", "B", "B", "B", "Y", "Y", "Y", "Y", "Y", "B", "B", "B", "B", "B", "B", "B", "B", "B", "B", "Y", "Y", "Y", "Y", "Y", "B", "B", "B", "B", "B", "B", "B", "B", "B", "B", "Y", "Y", "Y", "Y", "Y", "Ir", "Ir", "Ir", "Ir", "Ir", "Ir", "Ir", "Ir", "Ir", "Ir", "Ir", "Ir", "Ir", "Ir", "Ir", "Ir", "Ir", "Ir", "Ir", "Ir", "Ir", "Ir", "Ir", "Ir"], "positions_angstrom": [[5.278, 0.911, 15.322], [4.927, 6.523, 15.074], [1.852, 0.686, 15.33], [3.405, 3.894, 15.073], [1.609, 6.684, 14.944], [1.67, 4.893, 15.072], [4.614, -0.912, 15.332], [3.095, 2.179, 15.334], [4.988, 4.732, 14.944], [1.542, -1.032, 15.071], [3.295, 5.709, 13.115], [1.645, 2.848, 13.243], [4.918, 2.813, 13.19], [0.026, 0.044, 13.188], [3.301, 0.01, 13.247], [4.946, 0.941, 11.26], [3.304, -1.893, 11.258], [1.658, 0.953, 11.258], [3.292, 3.793, 11.258], [1.639, 6.663, 11.261], [1.642, 4.746, 11.258], [4.942, -0.942, 11.259], [3.288, 1.899, 11.26], [4.954, 4.75, 11.261], [1.654, -0.94, 11.257], [3.294, 5.706, 9.332], [1.647, 2.853, 9.332], [4.942, 2.853, 9.332], [0.0, 0.0, 9.332], [3.294, 0.0, 9.332], [4.941, 0.951, 7.378], [3.294, -1.902, 7.378], [1.647, 0.951, 7.378], [3.294, 3.804, 7.378], [1.647, 6.657, 7.378], [1.647, 4.755, 7.377], [4.941, -0.951, 7.377], [3.294, 1.902, 7.377], [4.941, 4.755, 7.377], [3.294, 7.608, 7.377], [3.294, 5.706, 5.5], [1.647, 2.853, 5.5], [4.941, 2.853, 5.5], [6.588, 5.706, 5.5], [3.294, 0.0, 5.5], [1.272, 2.198, 16.645], [2.607, 4.522, 16.976], [3.985, 6.91, 16.976], [3.681, 0.665, 16.642], [0.12, 5.915, 16.47], [1.535, 8.362, 16.47], [-0.659, 1.669, 18.742], [0.655, 4.067, 18.74], [2.014, 6.459, 18.702], [1.759, 0.273, 18.742], [3.181, 2.608, 18.742], [4.574, 4.98, 18.703], [1.236, 2.154, 20.561], [2.608, 4.531, 20.561], [3.981, 6.909, 20.561], [3.707, 0.727, 20.561], [0.138, 5.958, 20.561], [1.51, 8.335, 20.561], [-0.686, 1.678, 22.479], [0.687, 4.056, 22.479], [2.06, 6.433, 22.479], [1.785, 0.252, 22.479], [3.158, 2.629, 22.479], [4.53, 5.007, 22.479]]}, "structure_relaxed_by_DFT": {"cell_angstrom": [[4.942, -2.853, 0.0], [1.647, 8.559, 0.0], [0.0, 0.0, 27.979]], "elements": ["B", "B", "B", "B", "B", "B", "B", "B", "B", "B", "Y", "Y", "Y", "Y", "Y", "B", "B", "B", "B", "B", "B", "B", "B", "B", "B", "Y", "Y", "Y", "Y", "Y", "B", "B", "B", "B", "B", "B", "B", "B", "B", "B", "Y", "Y", "Y", "Y", "Y", "Ir", "Ir", "Ir", "Ir", "Ir", "Ir", "Ir", "Ir", "Ir", "Ir", "Ir", "Ir", "Ir", "Ir", "Ir", "Ir", "Ir", "Ir", "Ir", "Ir", "Ir", "Ir", "Ir", "Ir"], "positions_angstrom": [[5.224, 0.85, 15.167], [5.03, 6.506, 15.057], [1.885, 0.755, 15.169], [3.468, 3.795, 15.065], [1.589, 6.69, 14.94], [1.556, 4.902, 15.063], [4.646, -0.854, 15.183], [3.06, 2.087, 15.157], [4.999, 4.72, 14.94], [1.473, -0.947, 15.06], [3.293, 5.704, 13.204], [1.648, 2.855, 13.205], [4.924, 2.822, 13.157], [0.016, 0.028, 13.157], [3.294, -0.003, 13.206], [4.941, 0.943, 11.242], [3.293, -1.902, 11.251], [1.654, 0.954, 11.243], [3.293, 3.804, 11.251], [1.649, 6.656, 11.247], [1.648, 4.754, 11.251], [4.942, -0.944, 11.243], [3.288, 1.897, 11.242], [4.94, 4.756, 11.247], [1.649, -0.952, 11.252], [3.294, 5.706, 9.332], [1.647, 2.853, 9.332], [4.942, 2.853, 9.332], [0.0, 0.0, 9.332], [3.294, 0.0, 9.332], [4.941, 0.951, 7.378], [3.294, -1.902, 7.378], [1.647, 0.951, 7.378], [3.294, 3.804, 7.378], [1.647, 6.657, 7.378], [1.647, 4.755, 7.377], [4.941, -0.951, 7.377], [3.294, 1.902, 7.377], [4.941, 4.755, 7.377], [3.294, 7.608, 7.377], [3.294, 5.706, 5.5], [1.647, 2.853, 5.5], [4.941, 2.853, 5.5], [6.588, 5.706, 5.5], [3.294, 0.0, 5.5], [1.269, 2.198, 16.54], [2.606, 4.517, 16.875], [3.986, 6.9, 16.872], [3.675, 0.659, 16.548], [0.122, 5.915, 16.52], [1.524, 8.348, 16.524], [-0.647, 1.656, 18.622], [0.65, 4.055, 18.62], [2.018, 6.449, 18.605], [1.757, 0.269, 18.622], [3.187, 2.589, 18.62], [4.575, 4.97, 18.605], [1.237, 2.142, 20.445], [2.609, 4.52, 20.445], [3.982, 6.897, 20.445], [3.708, 0.716, 20.445], [0.138, 5.946, 20.445], [1.511, 8.324, 20.445], [-0.685, 1.667, 22.362], [0.688, 4.044, 22.362], [2.06, 6.422, 22.362], [1.786, 0.24, 22.362], [3.158, 2.618, 22.362], [4.531, 4.995, 22.362]]}, "notes_on_the_results": {"warnings": ["The ceramic itself would cleave for less than the work of adhesion, at 6.31 J/m².", "By PET-MAD's energies of known phases, these two would react, by 0.46 eV an atom. This is their contact before any new phase has grown."]}, "run_times": ["search of a film's placings with PET-MAD (69 atoms): 61 s on 16 vCPUs (Intel Xeon).", "r²SCAN+rVV10 relaxation of a slab, 5 runs (24 to 69 atoms): 33 to 396 s each on 16 vCPUs (AMD EPYC, Intel Xeon)."]}